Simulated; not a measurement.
{"material": "amorphous Si₇₄Te₂₆ oxide", "family": "optical oxide films and glasses", "design": {"base": "Si", "second": "Te", "second_percent": 26, "third": null, "third_percent": 0, "fourth": null, "fourth_percent": 0}, "nominal_atomic_percent": {"O": 66.67, "Si": 24.67, "Te": 8.67}, "method": "One cell of this glass, which learned potentials quenched from the melt and DFT then relaxed. One cell's values scatter about the glass's. Springs kept the hot anions from pairing. So fast a quench leaves more disorder than a real glass has, and the composition may really crystallise or unmix. VASP then calculated the cells in r²SCAN+rVV10 at one k-point, without spin. A cell counts as relaxed if no force is over 0.15 eV/Å. A learned potential proposes how the ions follow a strain or a field, and directions in which it slides are pinned. That can leave one cell's modulus a fifth too high. The moduli are Voigt's averages, an upper bound. Neighbours are counted within 1.32 times the cation's usual distance to its three nearest anions, and their means are over the cations. The mean bond length averages each kind of bond's median. The formation energy is from the elements' crystals and molecules, whose runs had their own cutoff and k-meshes, with no correction. The electrons' responses are plain r²SCAN's. The spectrum is of independent electrons on a finer mesh, with the empty bands raised by HSE06's shift. Tauc's line is fitted where α is 30,000 to 200,000 per cm, and no gap is given where it ends well below the cells' lowest transitions. The index is at 633 nm, from ε∞ in a finite field, with that spectrum's dispersion.", "check_against_measurements": {"summary": "Against measurements on dense films and bulk glasses of oxides and oxynitrides, this method's mean error, and its root-mean-square error in a change, were: density 1% low and 5% (45 cases); Young's modulus 18% low and 21% (29 cases); index 1% high and 3% (34 cases); dielectric constant κ 3% low and 37% (76 cases); Tauc gap 13% low and 23% (31 cases, and 1 with no value). Over amorphous materials of all sorts, they were 1% high and 2% for 50 bond lengths, and 1% high and 13% for 53 coordination numbers. No formation energy or thermal conductivity was compared.", "properties": {"density": {"bar": "met", "least_change_taken_as_resolved": "12%"}, "Young's modulus": {"bar": "missed, with an error in a change of 21% (23% among films), against a bar of 11% and 64% for predicting no change", "least_change_taken_as_resolved": "26%"}, "refractive index": {"bar": "missed, with an error in a change of 4.1% among films, against a bar of 3.5% and 19% for predicting no change", "least_change_taken_as_resolved": "7%"}, "dielectric constant κ": {"bar": "missed, with an error in a change of 37% (45% among films), against a bar of 15% and 90% for predicting no change", "least_change_taken_as_resolved": "57%"}, "Tauc gap": {"bar": "missed, with an error in a change of 23%, against a bar of 9% and 39% for predicting no change", "least_change_taken_as_resolved": "26%"}, "mean bond length": {"bar": "missed, with an error in a change of 2.7% among films, against a bar of 2% and 22% for predicting no change", "least_change_taken_as_resolved": "4%"}, "mean coordination number": {"bar": "missed, with an error in a change of 13% (15% among films), against a bar of 10% and 69% for predicting no change", "least_change_taken_as_resolved": "17%"}}}, "atoms_in_the_cell": {"O": 66, "Si": 25, "Te": 8}, "density_g_per_cm3": 2.963, "youngs_modulus_gpa": 45.806, "mean_coordination": 3.97, "mean_bond_length_angstrom": 1.7, "formation_energy_ev_per_atom": -2.505, "static_dielectric_constant": 5.33, "refractive_index": 1.596, "tauc_gap_ev": 4.495, "bulk_modulus_gpa": 22.11, "shear_modulus_gpa": 19.835, "electronic_dielectric_constant": 2.488, "hse06_gap_between_levels_at_gamma_ev": 4.718, "failures": [], "structure_from_the_learned_potential": {"cubic_cell_side_angstrom": 11.537, "positions_angstrom": {"O": [[9.785, 10.034, 2.859], [3.795, 1.332, 8.825], [7.111, 8.756, 9.698], [0.495, 10.941, 1.901], [6.665, 6.199, 4.051], [11.439, 9.776, 5.796], [1.46, 5.089, 3.034], [5.184, 8.524, 1.796], [4.219, 5.05, 3.518], [0.317, 8.762, 8.093], [5.377, 4.951, 5.859], [4.626, 1.882, 4.77], [8.708, 7.931, 3.972], [2.194, 8.496, 5.617], [6.003, 11.008, 1.144], [1.479, 5.187, 6.431], [8.636, 10.402, 5.087], [0.004, 10.424, 10.962], [9.427, 9.677, 7.489], [11.093, 1.5, 5.583], [4.569, 2.218, 1.575], [7.084, 9.799, 3.162], [2.762, 2.996, 10.82], [11.288, 11.488, 7.76], [3.429, 9.32, 3.467], [9.499, 8.887, 10.571], [3.014, 7.02, 2.315], [6.881, 10.351, 6.983], [4.144, 5.011, 8.136], [2.791, 9.142, 0.838], [3.432, 4.861, 1.069], [6.822, 4.788, 8.072], [9.583, 4.627, 9.157], [1.005, 1.283, 0.061], [10.413, 2.509, 7.915], [7.552, 8.895, 0.76], [10.08, 0.714, 0.751], [7.19, 4.652, 10.902], [0.271, 7.723, 10.432], [11.055, 8.541, 1.207], [1.995, 0.848, 4.644], [11.378, 7.18, 5.255], [4.652, 8.696, 10.558], [4.693, 9.606, 5.726], [5.339, 8.359, 7.91], [1.949, 6.639, 8.671], [2.312, 9.096, 9.672], [6.93, 7.995, 5.885], [9.33, 2.289, 10.38], [4.356, 7.209, 4.913], [7.797, 11.037, 10.79], [8.898, 0.648, 6.924], [0.249, 3.23, 9.932], [0.645, 8.873, 3.505], [8.774, 6.087, 5.816], [11.44, 2.564, 3.111], [5.48, 2.746, 7.279], [10.75, 4.467, 4.759], [7.655, 1.64, 0.78], [5.312, 10.689, 9.049], [2.733, 2.858, 6.841], [2.503, 2.788, 3.127], [9.689, 3.337, 1.274], [0.8, 3.89, 0.808], [5.652, 1.144, 10.693], [3.494, 11.119, 10.837]], "Si": [[7.788, 6.999, 4.926], [10.251, 3.146, 9.386], [5.436, 4.377, 7.34], [3.646, 8.65, 4.931], [6.423, 9.542, 1.723], [3.272, 9.516, 10.883], [3.589, 8.48, 2.086], [6.786, 0.466, 0.114], [5.149, 5.846, 4.555], [5.965, 9.067, 6.58], [10.451, 1.168, 7.014], [1.255, 7.986, 9.168], [5.587, 9.112, 9.31], [0.014, 0.11, 0.518], [11.036, 9.93, 7.354], [4.521, 0.338, 9.825], [0.668, 8.559, 5.078], [11.272, 9.601, 2.416], [2.958, 5.41, 2.543], [1.186, 2.835, 11.205], [9.203, 2.053, 0.464], [8.026, 9.43, 10.844], [8.428, 10.662, 6.645], [10.992, 8.895, 11.178], [8.564, 9.532, 3.76]], "Te": [[4.06, 1.542, 6.815], [4.398, 3.465, 0.232], [2.215, 4.726, 8.056], [11.203, 4.294, 2.298], [3.534, 1.254, 3.354], [7.876, 5.544, 9.508], [1.025, 2.566, 4.733], [10.7, 5.647, 6.145]]}}, "structure_relaxed_by_dft": {"cubic_cell_side_angstrom": 11.591, "positions_angstrom": {"O": [[9.845, 10.041, 2.872], [3.833, 1.37, 8.899], [7.168, 8.84, 9.708], [0.5, 10.984, 1.913], [6.696, 6.199, 4.094], [11.528, 9.825, 5.817], [1.458, 5.13, 3.033], [5.213, 8.566, 1.806], [4.238, 5.085, 3.505], [0.354, 8.824, 8.128], [5.338, 4.97, 5.878], [4.591, 1.922, 4.832], [8.735, 7.937, 3.977], [2.219, 8.526, 5.623], [6.044, 11.049, 1.145], [1.479, 5.231, 6.48], [8.686, 10.391, 5.105], [0.026, 10.482, 11.016], [9.506, 9.71, 7.507], [11.167, 1.533, 5.622], [4.533, 2.247, 1.584], [7.145, 9.821, 3.148], [2.738, 3.023, 10.887], [11.366, 11.536, 7.777], [3.449, 9.355, 3.475], [9.554, 8.963, 10.632], [3.035, 7.058, 2.308], [6.942, 10.381, 7.001], [4.124, 5.063, 8.164], [2.834, 9.186, 0.83], [3.429, 4.89, 1.067], [6.811, 4.906, 8.078], [9.559, 4.586, 9.18], [0.982, 1.299, 0.072], [10.464, 2.474, 7.985], [7.567, 8.928, 0.725], [10.123, 0.681, 0.77], [7.153, 4.56, 10.875], [0.266, 7.781, 10.464], [11.132, 8.595, 1.197], [1.975, 0.88, 4.654], [11.425, 7.236, 5.323], [4.708, 8.769, 10.593], [4.734, 9.632, 5.735], [5.373, 8.426, 7.94], [1.941, 6.67, 8.714], [2.344, 9.12, 9.729], [6.964, 8.015, 5.911], [9.378, 2.267, 10.458], [4.383, 7.24, 4.903], [7.838, 11.098, 10.85], [8.975, 0.618, 6.921], [0.209, 3.269, 10.011], [0.646, 8.892, 3.518], [8.83, 6.127, 5.854], [11.525, 2.59, 3.15], [5.475, 2.8, 7.341], [10.802, 4.543, 4.766], [7.703, 1.631, 0.807], [5.351, 10.767, 9.082], [2.727, 2.881, 6.923], [2.521, 2.827, 3.188], [9.773, 3.312, 1.295], [0.799, 3.891, 0.846], [5.687, 1.144, 10.764], [3.523, 11.171, 10.871]], "Si": [[7.823, 7.014, 4.952], [10.273, 3.128, 9.443], [5.422, 4.433, 7.374], [3.676, 8.682, 4.94], [6.459, 9.576, 1.716], [3.311, 9.564, 10.927], [3.614, 8.52, 2.088], [6.826, 0.468, 0.125], [5.163, 5.862, 4.564], [6.01, 9.105, 6.598], [10.519, 1.162, 7.042], [1.27, 8.031, 9.212], [5.636, 9.188, 9.335], [0.016, 0.104, 0.532], [11.118, 9.975, 7.376], [4.56, 0.351, 9.88], [0.685, 8.594, 5.097], [11.339, 9.635, 2.427], [2.961, 5.445, 2.544], [1.16, 2.853, 11.27], [9.255, 2.032, 0.49], [8.07, 9.489, 10.881], [8.494, 10.685, 6.66], [11.055, 8.957, 11.223], [8.614, 9.542, 3.765]], "Te": [[4.065, 1.59, 6.902], [4.366, 3.482, 0.243], [2.204, 4.771, 8.104], [11.266, 4.301, 2.326], [3.539, 1.289, 3.408], [7.879, 5.521, 9.556], [1.037, 2.59, 4.77], [10.745, 5.689, 6.17]]}}, "run_times": ["melt and quench on the learned potential PET-MAD-S 1.6 (with VASP's single points, to correct its pressure), 6 runs (99 to 102 atoms): 6,871 to 13,885 s each on 4 vCPUs (AMD EPYC).", "r²SCAN+rVV10 relaxation in VASP, 6 runs (99 to 102 atoms): 320 to 1,642 s each on 16 vCPUs (AMD EPYC, Intel Xeon).", "r²SCAN response to a field in VASP, 4 runs (99 to 102 atoms): 843 to 2,171 s each on 16 vCPUs (AMD EPYC, Intel Xeon).", "r²SCAN response to a field in VASP (again, by damped steps, as the Born charges had missed their sum rule), 3 runs (102 atoms): 1,614 to 2,614 s each on 16 vCPUs (AMD EPYC).", "r²SCAN+rVV10 force constants in VASP, 4 runs (99 to 102 atoms): 627 to 770 s each on 16 vCPUs (AMD EPYC, Intel Xeon).", "r²SCAN+rVV10 elastic constants in VASP, 6 runs (99 to 102 atoms): 816 to 1,845 s each on 16 vCPUs (AMD EPYC).", "HSE06 levels in VASP, 4 runs (99 to 102 atoms): 126 to 230 s each on 16 vCPUs (AMD EPYC).", "r²SCAN optical spectrum in VASP, 4 runs (99 to 102 atoms): 569 to 1,023 s each on 16 vCPUs (AMD EPYC, Intel Xeon)."]}